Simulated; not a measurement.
{"formula": "SrBiGaO4", "space_group": "Cmcm", "property": "Seebeck coefficient against doping and temperature", "of": {"carriers": "electrons"}, "method": {"name": "Boltzmann equation at a constant relaxation time, on HSE06's bands with spin–orbit coupling, as our own script fitted them to its levels and r²SCAN's", "program": "The DFT code and BoltzTraP2 26.3.1", "known_error": "In our only tests with gaps over 1 eV in r²SCAN, on three oxides and TiCoSb, whose gaps reach 2.2 eV, it fell short of all 14 measured coefficients, typically by a third."}, "notes": ["BoltzTraP2 interpolated the bands from 532 k-points that symmetry leaves distinct, and misses further points near the edges by about 1 meV.", "Each mass is that of one parabolic band with as many electrons and the same conductivity or Seebeck coefficient.", "The values without an axis are for grains of all orientations side by side.", "While one sign of carrier conducts, the coefficient depends on how the relaxation time changes with energy, and not on its length. The second set of values has scattering in proportion to the density of states, which in doped crystals missed measurements by more, nearly always falling short, and sometimes had the wrong sign.", "The highest power factor is sought among the dopings of 10¹⁷ to 10²¹ per cm³ that give the coefficient the carriers' own sign, and leave the Fermi level within 0.5 eV of the gap.", "Doping only moves the Fermi level in the static crystal's bands, which is crude at 10²¹ per cm³. Phonon drag and polarons are left out, and whether the crystal can be so doped or so heated isn't calculated.", "The remaining notes are on the crystal's structure and ground state.", "With spin–orbit coupling a gap in r²SCAN is usually too narrow, so it needn't be nearer the real one than the gap without."], "structure": {"cell": {"a": 6.179, "b": 9.577, "c": 7.538}, "sites": [["Sr", "4a", 0, 0, 0], ["Bi", "4c", 0, 0.3252, 0.25], ["Ga", "4c", 0, 0.6396, 0.25], ["O", "8f", 0, 0.2622, 0.5464], ["O", "8g", 0.2205, 0.4983, 0.25]], "relaxed_in": "r²SCAN", "starting_structure": "a calculated one from the Alexandria database"}, "values": {"net_doping_per_cm3": [1e+18, 1e+19, 1e+20, 1e+21], "seebeck_coefficient_microvolt_per_K": {"300 K": [-443, -250, -91, -27], "600 K": [-537, -340, -160, -54], "900 K": [-596, -398, -211, -82]}, "seebeck_coefficient_with_scattering_by_density_of_states_microvolt_per_K": {"300 K": [-392, -202, -56, -5], "600 K": [-481, -285, -109, -11], "900 K": [-533, -336, -150, -22]}, "seebeck_coefficient_by_axis_microvolt_per_K": {"a": {"300 K": [-444, -251, -93, -30], "600 K": [-539, -343, -163, -60], "900 K": [-600, -403, -216, -90]}, "b": {"300 K": [-442, -249, -91, -28], "600 K": [-536, -340, -159, -56], "900 K": [-596, -399, -212, -85]}, "c": {"300 K": [-444, -251, -91, -22], "600 K": [-536, -340, -158, -43], "900 K": [-591, -394, -205, -65]}}, "conductivity_over_relaxation_time_1e18_per_ohm_m_s": {"300 K": [0.042, 0.42, 4.0, 29], "600 K": [0.04, 0.39, 3.8, 29], "900 K": [0.037, 0.37, 3.5, 28]}, "conductivity_over_relaxation_time_by_axis_1e18_per_ohm_m_s": {"a": {"300 K": [0.029, 0.28, 2.7, 22], "600 K": [0.027, 0.27, 2.6, 21], "900 K": [0.026, 0.25, 2.5, 21]}, "b": {"300 K": [0.064, 0.64, 5.9, 44], "600 K": [0.059, 0.59, 5.6, 43], "900 K": [0.055, 0.55, 5.3, 42]}, "c": {"300 K": [0.035, 0.34, 3.2, 22], "600 K": [0.032, 0.32, 3.1, 21], "900 K": [0.03, 0.3, 2.8, 20]}}, "fermi_level_above_the_conduction_band_bottom_eV": {"300 K": [-0.07, 0.0, 0.1, 0.42], "600 K": [-0.19, -0.07, 0.08, 0.41], "900 K": [-0.34, -0.16, 0.04, 0.39]}, "conductivity_mass_in_electron_masses": {"300 K": [0.66, 0.67, 0.71, 0.97], "600 K": [0.71, 0.72, 0.75, 0.98], "900 K": [0.77, 0.77, 0.8, 1.0]}, "seebeck_mass_in_electron_masses": {"300 K": [0.68, 0.68, 0.7, 0.89], "600 K": [0.7, 0.7, 0.72, 0.91], "900 K": [0.74, 0.74, 0.76, 0.95]}, "highest_power_factor_over_relaxation_time_1e10_W_per_m_K2_s": {"300 K": 3.5, "600 K": 9.8, "900 K": 19}, "doping_at_that_power_factor_per_cm3": {"300 K": 5e+19, "600 K": 2e+20, "900 K": 4e+20}, "seebeck_coefficient_at_that_power_factor_microvolt_per_K": {"300 K": -136, "600 K": -130, "900 K": -115}, "gap_of_these_bands_eV": 2.57}, "ground_state": {"method": "r²SCAN", "program": "dft", "energy_above_hull_meV_per_atom": 106, "magnetic_order": "none"}, "notes_on_the_results": {"notes": ["The bands are r²SCAN's, corrected by a fit to HSE06's own levels at 38 k-points. Near the edges the fit misses a point that is left out of it by about 5 meV, on average.", "The bands have a gap of 2.57 eV, against a gap of 1.95 eV in r²SCAN with spin–orbit coupling.", "Within 0.3 eV of their bottom, the conduction bands have minima at the zone-boundary point k = (0, 1, 0) (one valley). Here k is in the reciprocal axes of the conventional cell. Valleys with a barrier of under 15 meV between them count as one.", "The remaining notes are on the crystal's structure and ground state.", "Without spin–orbit coupling, a wide gap in r²SCAN of an oxide of Bi is typically within about 10% of the measured edge of absorption."]}, "run_times": {"this_property": ["r²SCAN+SOC single point with band energies, 10 runs (14 atoms, 48 k-points): from 12 s (bands at 8 k-points) to 58 s (bands at 91 k-points) on 16 vCPUs (Intel Xeon), summing to 5.3 min.", "Gaussian-process model of a hybrid's correction to the bands, 3 runs: 2 s each on 4 vCPUs (AMD EPYC), summing to 6 s.", "HSE06+SOC single point with band energies, 2 runs (14 atoms, 3×3×3 k-mesh, light settings): 97 s (bands at 18 k-points) and 3.4 min (bands at 12 k-points) on 16 vCPUs (Intel Xeon).", "BoltzTraP2, band interpolation and Boltzmann transport (14 atoms, 7 bands, 532 irreducible k-points): 12 s on 4 vCPUs (AMD EPYC).", "BoltzTraP2, band interpolation and search for valleys (14 atoms, 7 bands, 532 irreducible k-points): 10 s on 4 vCPUs (AMD EPYC).", "Together these used 2.8 vCPU-hours."]}}